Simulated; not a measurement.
{"formula": "Cr2O3", "space_group": "R-3c", "property": "the elastic constants, and the bulk, shear and Young's moduli", "method": {"name": "small strains, starting from the crystal as relaxed in optB88-vdW", "program": "VASP 6.6.1", "run_in": "optB88-vdW", "as_run": ["VASP strained the relaxed crystal, in optB88-vdW."], "in_general": "The cell is strained slightly along each independent direction, its atoms are relaxed, and the elastic constants are read from the stresses, in the ground state's own method and magnetic order. The moduli are Hill's means for a dense polycrystal at 0 K. They say how a perfect crystal gives at first, and nothing of when it yields or breaks. Our DFT code, VASP or ABINIT gives the forces and stresses, and our own scripts fit the constants to them. Outside our DFT code they also relax the atoms, and they correct VASP's stress for its cutoff."}, "notes": ["VASP strained the relaxed crystal, in optB88-vdW."], "values": {"bulk_modulus_in_GPa": 215, "shear_modulus_in_GPa": 101, "Young's_modulus_in_GPa": 262}, "structure": {"cell": {"a": 4.927, "c": 13.771}, "sites": [["Cr", "12c", 0, 0, 0.1545], ["O", "18e", 0.3119, 0, 0.25]], "relaxed_in": "optB88-vdW", "starting_structure": "a measured one from the Crystallography Open Database"}, "notes_on_the_results": {"notes": ["Elastic constants in GPa (atoms relaxed under strains of about 1%, x along a and y in the plane of a and b): C₁₁ = 317, C₁₂ = 136, C₁₃ = 176, C₃₃ = 331, C₄₄ = 144, C₁₄ = −29.2.", "A polycrystal, by Hill's mean: bulk modulus 215 GPa, shear modulus 101 GPa, Young's modulus 262 GPa, Poisson's ratio 0.30."]}, "run_times": {"this_calculation": ["The learned potential PET-OMat, finite-difference Hessian to precondition DFT's relaxation, 5 runs (10 atoms): 8 to 11 s each on 4 vCPUs, summing to 49 s.", "VASP, optB88-vdW relaxation in a fixed cell for the elastic constants, 5 runs (10 atoms, 6×6×6 k-mesh, spin-polarised): from 3.7 min (3 steps) to 8.8 min (4 steps) on 16 vCPUs, summing to 38 min.", "Together these used 10 vCPU-hours."]}}